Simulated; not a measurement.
{"formula": "Sc5SiS4", "space_group": "I4/m", "property": "phonon-limited electrical resistivity", "method": {"name": "Harmonic phonons and their coupling to the electrons by linear response in r²SCAN, without spin–orbit coupling, and then the Boltzmann equation, whose result our own script scales to the converged plasma energy", "program": "dft", "known_error": "In our tests it gave 0.35 to 1.6 times the measured resistivities of 37 compounds, and typically 0.85 times."}, "notes": ["The mesh of phonons stands for a supercell 16 Å wide. The electrons' smearing of 0.4 eV, with which the phonons were calculated, can hide a weak charge-density wave. For the sums over the Fermi surface, the phonons and their coupling were interpolated onto a much denser mesh.", "The resistivity that is given without an axis is the inverse of the conductivity's mean over directions, the mean free path is a mean too, and the plasma energy a root mean square.", "In our tests on 20 superconductors, λ in r²SCAN was typically 1.5 times the value inferred from experiment."], "caution": "Some of these results are doubtful; see the notes after them.", "values": {"resistivity_300K_microohm_cm": 22, "resistivity_by_axis_300K_microohm_cm": {"a": 24, "c": 19}, "resistivity_rise_300K_percent_per_K": 0.39, "resistivity_77K_microohm_cm": 2.4, "resistivity_of_8nm_wire_along_best_of_three_axes_300K_microohm_cm": 30, "current_weighted_mean_free_path_300K_nm": 6.5, "drude_lifetime_300K_fs": 9.7, "electronic_thermal_conductivity_by_wiedemann_franz_300K_W_per_m_K": 33, "plasma_energy_eV": 4.8, "plasma_energy_by_axis_eV": {"a": 4.5, "c": 5.3}, "root_mean_square_fermi_speed_1e6_m_per_s": 0.62, "states_of_both_spins_at_fermi_level_per_eV_per_atom": 0.41, "electron_phonon_coupling_lambda": 0.36, "transport_electron_phonon_coupling": 0.46, "phonon_energy_below_which_half_of_the_transport_coupling_lies_meV": 22, "phonon_energy_below_which_half_of_the_resistivity_at_77K_lies_meV": 21}, "structure": {"cell": {"a": 8.34, "c": 5.26}, "sites": [["Sc", "2a", 0, 0, 0], ["Sc", "8h", 0.2035, 0.4022, 0], ["Si", "2b", 0, 0, 0.5], ["S", "8h", 0.0995, 0.6981, 0]], "relaxed_in": "r²SCAN", "starting_structure": "a calculated one from the Alexandria database"}, "ground_state": {"method": "r²SCAN", "program": "dft", "energy_above_hull_meV_per_atom": 2, "magnetic_order": "none"}, "notes_on_the_results": {"notes": ["In μΩ cm, the resistivity is 1207 times the transport coupling, λ_tr, over the square of the plasma energy in eV, times 0.92 for how fully 300 K excites the phonons, and times 0.99 for the rest: the current favours the states that scatter least, and the bands change within kT of the Fermi level. The rise with temperature and the value at 77 K are by Ziman's formula, which at 77 K lay 10 to 80% above the full Boltzmann equation in our tests.", "The wire is a square one along c, the best of three directions at right angles, whose walls scatter every electron diffusely. Wires in other directions may differ: in our two tests on cubic metals, they gave up to 7% more in NiAl, and about twice as much in ReO₃.", "The mean free path isn't scaled to the converged plasma energy, and its convergence with the mesh for the Fermi surface wasn't checked. With an eighth of the points on the mesh for the Fermi surface, the resistivity comes out 2% lower, and changes by up to 2% along single directions, and the wire's differs by 2%. The full mesh's density of states is within 3% of the converged one. The phonons' own mesh wasn't refined. The phonons were calculated directly at none of the wavevectors that would double the primitive cell, so an instability there could be missed."]}, "run_times": {"this_property": ["r²SCAN single point, 2 runs (10 atoms): 8 s (45 k-points) and 15 s (500 k-points) on 4 vCPUs.", "r²SCAN relaxation (10 atoms, 256 k-points, 3 steps): 15 s on 4 vCPUs (AMD EPYC).", "r²SCAN DFPT electron–phonon coupling with its ground state, Boltzmann resistivity and Eliashberg equations (10 atoms, 6×6×6 k-mesh, 3×3×3 q-mesh, 16×16×16 fine k- and q-mesh): 10 min on 60 vCPUs (AMD EPYC).", "Together these used 11 vCPU-hours."]}}